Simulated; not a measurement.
{"formula": "Na2SiN2", "space_group": "Pbcn", "property": "refractive index and optical absorption", "method": {"name": "r²SCAN by independent particles, moved to HSE06's gap, without excitons, local fields, phonons or spin–orbit coupling", "program": "dft", "known_error": "In our tests on 54 crystals with direct gaps over 1.2 eV, it missed the refractive index measured below the gap by 3% on average, while Abbe numbers were about a quarter too high, and absorption near the edge was often only half the measured."}, "notes": ["The onsets share the error of HSE06's gap. In our tests on 150 semiconductors to which it gave 1 to 4 eV, HSE06 missed the measured gap by 0.3 eV on average, and was up to about 1 eV too narrow in ionic ones.", "The remaining notes are on the crystal's structure and ground state.", "The gap in r²SCAN is typically 20 to 30% too narrow, by our tests."], "values": {"refractive_index_at_long_wavelengths": 1.85, "electronic_permittivity": 3.43, "refractive_index_at_589_nm": 1.89, "refractive_index_at_589_nm_by_polarisation": {"along a": 1.82, "along b": 1.88, "along c": 1.96}, "birefringence_at_long_wavelengths": 0.13, "birefringence_at_589_nm": 0.136, "abbe_number": 33, "onset_of_direct_absorption_at_1_per_μm_eV": 4.62, "onset_above_band_gap_eV": 1.07, "onset_of_direct_absorption_at_10_per_μm_eV": 5.5, "direct_absorption_at_589_nm_per_μm": 0, "efficiency_of_an_ideal_solar_cell_0.5_μm_thick_by_direct_absorption_percent": 0.0}, "structure": {"cell": {"a": 9.374, "b": 5.479, "c": 4.826}, "sites": [["Na", "8d", 0.1572, 0.113, 0.0438], ["Si", "4c", 0, 0.5058, 0.25], ["N", "8d", 0.0925, 0.3254, 0.4971]], "relaxed_in": "r²SCAN", "starting_structure": "a calculated one from the Alexandria database"}, "ground_state": {"method": "r²SCAN", "program": "dft", "energy_above_hull_meV_per_atom": 0, "magnetic_order": "none"}, "notes_on_the_results": {"notes": ["Every transition is moved up by 0.72 eV, which makes the least direct gap 3.69 eV, as in HSE06. The band gap in HSE06 is 3.55 eV, and without phonons nothing is absorbed between the two.", "The transition across r²SCAN's least direct gap, at Γ, is forbidden or nearly so: its Kane energy 2|p|²/m is under 0.01 eV. The first transition at that point whose mean Kane energy is 1 eV or more lies 0.86 eV higher.", "Direct absorption that is under 1 per μm, but can still matter in a thick piece, begins at the least direct gap of 3.69 eV.", "Some polarisation reaches 1 per μm at 4.57 eV, and at 5.11 eV all of them do, a spread of 0.54 eV. By axis, it is first reached at 4.65 eV along a, 4.57 eV along b and 5.11 eV along c.", "Up to 11 eV, the mean ε₂, smoothed by 0.1 eV, has peaks of 4.7 at 7.1 eV and 4.8 at 8.7 eV."]}, "run_times": {"this_property": ["HSE06 single point with band energies (20 atoms, 75 k-points, bands at 4 k-points): 35 s on 16 vCPUs (Intel Xeon).", "r²SCAN single point with independent-particle optics (20 atoms, 90 k-points, 120 bands, k·p interpolation between the k-points): 2.5 min on 4 vCPUs (Intel Xeon).", "r²SCAN single point with independent-particle optics (20 atoms, 90 k-points, 1 k-point for the optics, 31 empty bands): 30 s on 4 vCPUs (Intel Xeon).", "Together these used 21 vCPU-minutes."]}}